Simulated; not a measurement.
{"formula": "GaAsO4", "space_group": "P3_121", "property": "relaxed structure and ground state", "method": {"name": "HSEsol", "program": "dft", "in_general": "The crystal is relaxed with density functional theory in a plane-wave PAW code, using HSEsol, a hybrid of PBEsol with a quarter of exact exchange at short range, with spin. DFT starts from a learned potential's guess (PET-MAD or PET-OMat) where that lies near the starting structure, and from the starting structure too where the guess goes far. A few collinear magnetic orders are tried wherever a moment survives, and the relaxation keeps the starting symmetry unless such an order lowers it. All this is at 0 K, for perfectly ordered crystals, without zero-point energy, spin–orbit coupling, a Hubbard U or long-range dispersion forces. Here r²SCAN relaxes each crystal first and searches its magnetic orders. HSEsol then relaxes it again on a coarser k-mesh, and its energy is corrected to the usual mesh by the change that r²SCAN shows between the two. In HSE06, where we tested it, that leaves an error of about 2 meV per atom in an insulator, and up to 20 in a metal. Where both functionals give a crystal no moments and a gap of over 0.15 eV, and r²SCAN shows that the coarser mesh displaces its structure, that is corrected in the same way.", "caveats": ["HSEsol keeps HSE06's screening length, which HSE06's authors chose partly by its agreement with 13 solids' measured band gaps, and this crystal may have been among them."]}, "values": {"volume_Å3_per_atom": 13.76, "density_g_per_cm3": 4.2, "formation_energy_eV_per_atom": -1.636, "band_gap_eV": 5.51, "least_direct_gap_eV": 5.6, "magnetic_order": "none"}, "structure": {"cell": {"a": 5.012, "c": 11.381}, "sites": [["Ga", "3a", 0.4529, 0, "1/3"], ["As", "3b", 0.4516, 0, "5/6"], ["O", "6c", 0.0868, 0.6861, 0.2824], ["O", "6c", 0.1088, 0.7082, 0.7934]], "relaxed_in": "HSEsol", "starting_structure": "a measured one from the Crystallography Open Database", "before_relaxation": {"space_group": "P3_121", "cell": {"a": 4.993, "c": 11.366}, "sites": [["Ga", "3a", 0.4504, 0, "1/3"], ["As", "3b", 0.4499, 0, "5/6"], ["O", "6c", 0.091, 0.6915, 0.2859], ["O", "6c", 0.0955, 0.6965, 0.7912]]}}, "measured": ["Measured at 293 K: a = 4.993 Å and c = 11.366 Å (Revue de Chimie Minerale 20, 338, 1983; COD 1518033). The relaxed volume is 0.9% larger. In the measured cell, the relaxed fractional coordinates put every atom within 0.07 Å of its measured place."], "notes_on_the_results": {"notes": ["Relaxed GaAsO₄: space group P3_121, 18 atoms in the primitive cell, 13.76 Å³ per atom, 4.20 g/cm³", "Neighbours: Ga has 4 O (2 at 1.81 and 2 at 1.82 Å) [GaO₄ tetrahedron, angles 105 to 113°]. As has 4 O at 1.67 Å [AsO₄ tetrahedron]. O1 has 1 As at 1.67 Å and 1 Ga at 1.81 Å (As–O–Ga 131°). O2 has 1 As at 1.67 Å and 1 Ga at 1.82 Å (As–O–Ga 130°).", "Formation energy: −1.636 eV per atom, from α-Ga (space group Cmce), black As (space group Cmce; HSEsol puts this form 19 meV per atom lower than grey As) and O₂ molecules.", "Magnetism: no moments.", "r²SCAN had relaxed the crystal to 13.75 Å³ per atom.", "Band gap (HSEsol): 5.51 eV, indirect, from M to Γ. The least direct gap is 5.60 eV, at Γ. On this structure r²SCAN's gap is 4.32 eV, and its least direct gap is 4.40 eV."]}, "run_times": {"this_calculation": ["r²SCAN single point, 4 runs (18 atoms): from 6 s (36 k-points) to 46 s (243 k-points) on 4 vCPUs, summing to 80 s.", "r²SCAN relaxation (18 atoms, 50 k-points, 5 steps): 36 s on 4 vCPUs (AMD EPYC 7R13).", "HSEsol relaxation (18 atoms, 36 k-points, 6 steps): 3.1 min on 16 vCPUs (AMD EPYC).", "r²SCAN single point with band energies (18 atoms, 50 k-points, bands at 52 k-points): 11 s on 16 vCPUs (AMD EPYC).", "r²SCAN single point with band energies (18 atoms, 50 k-points, bands at 23 k-points): 12 s on 4 vCPUs (AMD EPYC).", "HSEsol single point (18 atoms, 36 k-points): 28 s on 16 vCPUs (AMD EPYC).", "Together these used 69 vCPU-minutes."]}}